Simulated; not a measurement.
{"formula": "Rb(H2SeO3)(HSeO3)", "space_group": "P2_12_12_1", "property": "relaxed structure and ground state", "method": {"name": "vdW-DF3-opt2", "program": "VASP 6.6.1", "in_general": "The crystal is relaxed with density functional theory in VASP, a plane-wave PAW code, using vdW-DF3-opt2, a nonlocal van der Waals functional, with spin. DFT starts from a learned potential's guess (PET-MAD or PET-OMat) where that lies near the starting structure, and from the starting structure too where the guess goes far. A few collinear magnetic orders are tried wherever a moment survives, and the relaxation keeps the starting symmetry unless such an order lowers it. All this is at 0 K, for perfectly ordered crystals, without zero-point energy, spin–orbit coupling or a Hubbard U. VASP gives the energies, forces and stresses, and our own optimiser moves the atoms and the cell, with the stress corrected for the finite cutoff."}, "structure": {"cell": {"a": 5.892, "b": 6.166, "c": 17.707}, "sites": [["Rb", "4a", 0.0174, 0.0241, 0.3317], ["H", "4a", 0.0356, 0.2597, 0.7151], ["H", "4a", 0.141, 0.0437, 0.139], ["H", "4a", 0.23, 0.7087, 0.5174], ["Se", "4a", 0.0184, 0.9106, 0.9946], ["Se", "4a", 0.0369, 0.4463, 0.857], ["O", "4a", 0.0401, 0.4467, 0.4113], ["O", "4a", 0.0459, 0.7302, 0.8353], ["O", "4a", 0.1791, 0.3277, 0.7862], ["O", "4a", 0.208, 0.5654, 0.5473], ["O", "4a", 0.2442, 0.898, 0.6791], ["O", "4a", 0.2499, 0.0676, 0.9787]], "relaxed_in": "vdW-DF3-opt2", "starting_structure": "a measured one from the Crystallography Open Database", "before_relaxation": {"space_group": "P2_12_12_1", "cell": {"a": 5.899, "b": 6.243, "c": 17.909}, "sites": [["Rb", "4a", 0.0121, 0.0163, 0.3322], ["H", "4a", 0.0215, 0.252, 0.7205], ["H", "4a", 0.1486, 0.0346, 0.1354], ["H", "4a", 0.232, 0.7093, 0.5114], ["Se", "4a", 0.0191, 0.9187, 0.9914], ["Se", "4a", 0.0337, 0.4536, 0.855], ["O", "4a", 0.027, 0.4393, 0.4147], ["O", "4a", 0.0588, 0.7203, 0.8285], ["O", "4a", 0.1729, 0.3248, 0.7889], ["O", "4a", 0.2067, 0.5674, 0.5417], ["O", "4a", 0.2417, 0.9059, 0.6752], ["O", "4a", 0.2425, 0.0708, 0.9733]]}}, "values": {"volume_Å3_per_atom": 13.4, "density_g_per_cm3": 3.54, "formation_energy_eV_per_atom": -1.128, "band_gap_eV": 4.03, "least_direct_gap_eV": 4.05, "magnetic_order": "none"}, "measured": ["Measured at an unlisted temperature: a = 5.899 Å, b = 6.243 Å and c = 17.909 Å (Kristallografiya 22, 69, 1977; COD 1530500). The relaxed volume is 2.5% smaller. In the measured cell, the relaxed fractional coordinates put every atom within 0.16 Å of its measured place. One Se atom's 3 nearest O in the measured crystal lie at a mean of 1.71 Å, and in the relaxed one the same atoms lie at a mean of 1.76 Å. Either the calculation or the measurement may be at fault, since published coordinates are often much less sure than the cell."], "notes_on_the_results": {"notes": ["Relaxed Rb(H₂SeO₃)(HSeO₃): space group P2_12_12_1, 48 atoms in the primitive cell, 13.40 Å³ per atom, 3.54 g/cm³", "Neighbours: Rb has 8 O at 2.87 to 3.08 Å [1 more O at 3.65 Å]. H1, H2 and H3 have 1 O at 1.03 to 1.04 Å, and face 1 O at 1.51 to 1.57 Å (O–H···O 172 to 175°). Se1 and Se2 have 3 O at 1.68 to 1.80 Å [SeO₃ trigonal pyramid]. O1 and O6 have 1 H at 1.51 to 1.55 Å on another atom, 1 Se at 1.70 to 1.72 Å and 1 Rb at 2.97 to 3.00 Å. O2 and O4 have 1 H at 1.03 to 1.04 Å, 1 Se at 1.79 to 1.80 Å and 1 Rb at 2.87 to 2.99 Å. O3 has 1 H at 1.57 Å on another atom, 1 Se at 1.68 Å and 2 Rb at 2.92 and 3.03 Å. O5 has 1 H at 1.04 Å, 1 Se at 1.80 Å and 2 Rb at 3.07 and 3.08 Å.", "Formation energy: −1.128 eV per atom, from bcc Rb (space group Im-3m), H₂ molecules, trigonal Se (space group P3_121) and O₂ molecules.", "Magnetism: no moments survive from a start with parallel spins.", "Band gap (vdW-DF3-opt2): 4.03 eV, indirect, from the zone-boundary point k = (0, 0.5, 0) to Γ. The least direct gap is 4.05 eV, at the zone-boundary point k = (0, 0.5, 0). Here k is in the reciprocal axes of the conventional cell."]}, "run_times": {"this_calculation": ["The learned potential PET-MAD, first guess at the structure, which DFT may not use (48 atoms): 28 s on 4 vCPUs (AMD EPYC).", "VASP, vdW-DF3-opt2 single point, 2 runs (48 atoms): 6.5 min (32 k-points) and 7.8 min (9 k-points, spin-polarised, light settings) on 32 vCPUs (AMD EPYC).", "The learned potential PET-OMat, finite-difference Hessian to precondition DFT's relaxation (48 atoms): 15 s on 4 vCPUs (Intel Xeon).", "VASP, vdW-DF3-opt2 relaxation (48 atoms, 9 k-points, 6 steps): 7.2 min on 32 vCPUs (AMD EPYC).", "VASP, vdW-DF3-opt2 single point with band energies (48 atoms, 18 k-points, bands at 78 k-points): 21 min on 32 vCPUs (AMD EPYC).", "Together these used 23 vCPU-hours."]}}